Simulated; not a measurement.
{"formula": "TlHBr2", "space_group": "I4/mcm", "property": "band gap", "method": {"name": "HSE06, without phonons or spin–orbit coupling, but for the values that name the coupling", "program": "dft", "known_error": "In our tests on ten halides of Tl or Pb, HSE06 without spin–orbit coupling missed the measured gap by 0.3 eV on average, either way."}, "notes": ["The change that spin–orbit coupling makes to the gap is from HSE06 made self-consistent with it.", "In our tests on five halides of Tl or Pb, HSE06's gap with the coupling was 0.4 to 1.0 eV narrower than the measured one.", "Coordinates of k are in the reciprocal axes of the conventional cell."], "values": {"band_gap_eV": 2.76, "gap_type": "direct", "valence_top_at": "zone-boundary point k = (0, 0, 1)", "conduction_bottom_at": "zone-boundary point k = (0, 0, 1)", "least_direct_gap_eV": 2.76, "band_gap_with_spin_orbit_eV": 2.51, "least_direct_gap_with_spin_orbit_eV": 2.51}, "structure": {"cell": {"a": 7.434, "c": 7.763}, "sites": [["Tl", "4a", 0, 0, 0.25], ["H", "4d", 0, 0.5, 0], ["Br", "8h", 0.1617, 0.6617, 0]], "relaxed_in": "r²SCAN+rVV10", "starting_structure": "a calculated one, made by putting other elements into a structure from the Materials Project or the Crystallography Open Database and relaxing it with the learned potential PET-OMat"}, "ground_state": {"method": "r²SCAN+rVV10", "program": "dft", "energy_above_hull_meV_per_atom": 0, "band_gap_eV": 2.41, "band_gap_with_spin_orbit_eV": 2.15, "magnetic_order": "none"}, "run_times": {"this_property": ["HSE06 single point with band energies, 2 runs (8 atoms): 5 s (3×3×3 k-mesh, bands at 1 k-point) and 8 s (45 k-points, bands at 2 k-points) on 16 vCPUs (Intel Xeon).", "HSE06+SOC single point with band energies (8 atoms, 3×3×3 k-mesh, bands at 1 k-point): 38 s on 16 vCPUs (Intel Xeon).", "Together these used 14 vCPU-minutes."]}}